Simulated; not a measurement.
{"material": "amorphous Ta₇₉La₂₁ oxide", "family": "amorphous high-κ oxides", "design": {"base": "Ta", "second": "La", "second_percent": 21, "third": null, "third_percent": 0, "fourth": null, "fourth_percent": 0, "nitrogen": 0}, "nominal_atomic_percent": {"La": 6.38, "O": 69.6, "Ta": 24.01}, "method": "One cell of this glass, which learned potentials quenched from the melt and DFT then relaxed. One cell's values scatter about the glass's. Springs kept the hot anions from pairing. So fast a quench leaves more disorder than a real glass has, and the composition may really crystallise or unmix. VASP then calculated the cells in r²SCAN+rVV10 at one k-point, without spin. A cell counts as relaxed if no force is over 0.15 eV/Å. A learned potential proposes how the ions follow a strain or a field, and directions in which it slides are pinned. That can leave one cell's modulus a fifth too high. The moduli are Voigt's averages, an upper bound. Neighbours are counted within 1.32 times the cation's usual distance to its three nearest anions, and their means are over the cations. The mean bond length averages each kind of bond's median. The formation energy is from the elements' crystals and molecules, whose runs had their own cutoff and k-meshes, with no correction. The electrons' responses are plain r²SCAN's. The spectrum is of independent electrons on a finer mesh, with the empty bands raised by HSE06's shift. Tauc's line is fitted where α is 30,000 to 200,000 per cm, and no gap is given where it ends well below the cells' lowest transitions. The index is at 633 nm, from ε∞ in a finite field, with that spectrum's dispersion.", "check_against_measurements": {"summary": "Against measurements on dense films and bulk glasses of oxides and oxynitrides, this method's mean error, and its root-mean-square error in a change, were: density 1% low and 5% (45 cases); Young's modulus 18% low and 21% (29 cases); index 1% high and 3% (34 cases); dielectric constant κ 3% low and 37% (76 cases); Tauc gap 13% low and 23% (31 cases, and 1 with no value). Over amorphous materials of all sorts, they were 1% high and 2% for 50 bond lengths, and 1% high and 13% for 53 coordination numbers. No formation energy or thermal conductivity was compared.", "properties": {"density": {"bar": "met", "least_change_taken_as_resolved": "12%"}, "Young's modulus": {"bar": "missed, with an error in a change of 21% (23% among films), against a bar of 11% and 64% for predicting no change", "least_change_taken_as_resolved": "26%"}, "refractive index": {"bar": "missed, with an error in a change of 4.1% among films, against a bar of 3.5% and 19% for predicting no change", "least_change_taken_as_resolved": "7%"}, "dielectric constant κ": {"bar": "missed, with an error in a change of 37% (45% among films), against a bar of 15% and 90% for predicting no change", "least_change_taken_as_resolved": "57%"}, "Tauc gap": {"bar": "missed, with an error in a change of 23%, against a bar of 9% and 39% for predicting no change", "least_change_taken_as_resolved": "26%"}, "mean bond length": {"bar": "missed, with an error in a change of 2.7% among films, against a bar of 2% and 22% for predicting no change", "least_change_taken_as_resolved": "4%"}, "mean coordination number": {"bar": "missed, with an error in a change of 13% (15% among films), against a bar of 10% and 69% for predicting no change", "least_change_taken_as_resolved": "17%"}}}, "atoms_in_the_cell": {"La": 6, "O": 69, "Ta": 24}, "density_g_per_cm3": 7.519, "youngs_modulus_gpa": 92.04, "mean_coordination": 6.067, "mean_bond_length_angstrom": 2.109, "formation_energy_ev_per_atom": -3.22, "static_dielectric_constant": 20.832, "refractive_index": 2.105, "tauc_gap_ev": 4.837, "bulk_modulus_gpa": 83.505, "shear_modulus_gpa": 34.961, "electronic_dielectric_constant": 4.264, "hse06_gap_between_levels_at_gamma_ev": 4.809, "failures": [], "structure_from_the_learned_potential": {"cubic_cell_side_angstrom": 11.194, "positions_angstrom": {"La": [[10.453, 4.511, 7.337], [7.093, 9.859, 4.129], [3.552, 2.672, 8.588], [7.809, 4.992, 3.732], [9.789, 7.608, 9.721], [1.985, 8.675, 0.809]], "O": [[5.712, 3.884, 8.202], [5.621, 5.87, 3.251], [6.095, 10.844, 0.889], [8.92, 8.837, 7.762], [4.534, 1.33, 10.189], [10.57, 2.804, 9.267], [6.193, 5.627, 10.11], [5.219, 0.138, 4.274], [7.18, 10.504, 6.372], [2.725, 11.099, 1.479], [3.049, 4.422, 3.504], [6.169, 10.288, 8.946], [5.503, 2.994, 4.73], [0.278, 1.167, 4.338], [8.586, 1.013, 0.814], [3.093, 3.138, 6.079], [9.464, 5.795, 5.479], [8.894, 8.132, 3.922], [8.411, 9.901, 10.338], [5.981, 8.227, 10.562], [8.088, 3.43, 7.664], [11.002, 8.526, 5.348], [5.37, 1.713, 6.858], [3.866, 9.896, 10.845], [4.309, 4.391, 0.568], [3.249, 5.143, 9.374], [4.202, 2.059, 1.691], [10.498, 6.901, 7.533], [0.539, 10.801, 7.471], [4.051, 5.918, 5.916], [8.349, 7.623, 0.555], [1.566, 6.47, 4.677], [2.847, 0.58, 6.305], [3.527, 7.492, 9.706], [1.926, 2.626, 10.324], [2.97, 8.043, 2.997], [2.685, 1.561, 4.064], [3.544, 10.192, 8.257], [0.283, 7.702, 2.573], [1.772, 4.81, 0.825], [0.959, 7.546, 10.108], [10.651, 9.011, 0.577], [1.3, 2.114, 7.724], [1.505, 2.451, 1.859], [8.94, 0.669, 8.148], [10.251, 3.761, 0.56], [8.792, 0.233, 4.29], [5.202, 8.135, 4.685], [10.789, 0.123, 10.043], [6.164, 8.541, 2.185], [0.509, 5.211, 9.429], [7.296, 3.699, 1.923], [2.517, 9.251, 5.353], [0.813, 3.778, 5.298], [6.532, 5.188, 6.014], [8.069, 2.889, 5.259], [1.928, 8.146, 7.666], [9.524, 2.764, 3.001], [11.05, 0.438, 1.624], [10.475, 1.969, 6.421], [9.3, 6.032, 2.307], [8.577, 9.775, 1.844], [1.194, 10.032, 3.206], [4.11, 7.029, 1.014], [7.487, 7.628, 5.98], [8.768, 5.534, 9.108], [1.703, 5.405, 7.183], [7.798, 3.13, 10.57], [5.249, 7.863, 7.717]], "Ta": [[9.591, 7.823, 2.195], [7.834, 10.351, 8.022], [7.161, 9.177, 0.496], [9.534, 1.804, 4.616], [3.007, 3.61, 1.84], [0.678, 3.881, 10.761], [4.801, 7.412, 2.817], [2.159, 9.978, 7.025], [7.382, 4.313, 9.254], [4.405, 1.493, 5.13], [6.498, 3.294, 6.462], [4.468, 5.887, 10.687], [1.381, 2.022, 5.789], [4.427, 0.491, 0.583], [9.862, 10.787, 0.456], [5.677, 7.0, 6.137], [1.936, 6.602, 8.759], [9.495, 7.554, 6.054], [2.48, 5.008, 5.401], [8.695, 2.854, 1.147], [4.724, 9.106, 9.3], [1.312, 8.31, 4.161], [1.44, 0.67, 2.704], [10.778, 1.168, 8.416]]}}, "structure_relaxed_by_dft": {"cubic_cell_side_angstrom": 11.152, "positions_angstrom": {"La": [[10.427, 4.506, 7.32], [7.046, 9.817, 4.118], [3.554, 2.675, 8.558], [7.792, 4.936, 3.74], [9.747, 7.58, 9.689], [1.992, 8.618, 0.788]], "O": [[5.712, 3.83, 8.188], [5.613, 5.846, 3.347], [6.052, 10.767, 0.915], [8.88, 8.802, 7.713], [4.579, 1.326, 10.127], [10.552, 2.791, 9.279], [6.229, 5.591, 10.076], [5.193, 0.16, 4.178], [7.105, 10.477, 6.378], [2.676, 11.086, 1.408], [3.036, 4.447, 3.474], [6.146, 10.227, 8.968], [5.491, 3.015, 4.697], [0.274, 1.152, 4.317], [8.5, 0.977, 0.825], [3.081, 3.126, 6.033], [9.442, 5.782, 5.472], [8.934, 8.155, 3.946], [8.367, 9.847, 10.285], [5.88, 8.123, 10.544], [8.089, 3.411, 7.623], [11.007, 8.561, 5.388], [5.328, 1.688, 6.797], [3.842, 9.876, 10.786], [4.307, 4.392, 0.53], [3.299, 5.158, 9.305], [4.168, 2.061, 1.674], [10.516, 6.898, 7.514], [0.524, 10.755, 7.469], [4.022, 5.91, 5.872], [8.295, 7.573, 0.546], [1.526, 6.461, 4.672], [2.804, 0.574, 6.226], [3.468, 7.49, 9.718], [1.975, 2.607, 10.313], [2.952, 8.021, 2.988], [2.658, 1.602, 4.0], [3.536, 10.197, 8.196], [0.289, 7.67, 2.575], [1.769, 4.854, 0.801], [0.927, 7.525, 10.07], [10.601, 8.967, 0.602], [1.299, 2.1, 7.71], [1.457, 2.496, 1.792], [8.891, 0.689, 8.13], [10.191, 3.751, 0.583], [8.777, 0.184, 4.293], [5.162, 8.155, 4.684], [10.754, 0.116, 10.023], [6.159, 8.458, 2.18], [0.534, 5.167, 9.42], [7.237, 3.7, 1.896], [2.563, 9.212, 5.314], [0.791, 3.769, 5.261], [6.514, 5.161, 6.027], [8.035, 2.845, 5.242], [1.962, 8.108, 7.638], [9.47, 2.74, 2.99], [10.966, 0.466, 1.627], [10.442, 1.955, 6.408], [9.257, 6.016, 2.319], [8.52, 9.708, 1.833], [1.2, 10.028, 3.189], [4.097, 6.984, 1.051], [7.465, 7.603, 5.931], [8.793, 5.493, 9.086], [1.709, 5.357, 7.161], [7.778, 3.056, 10.513], [5.236, 7.812, 7.707]], "Ta": [[9.563, 7.809, 2.186], [7.801, 10.319, 8.018], [7.096, 9.106, 0.481], [9.508, 1.767, 4.6], [3.002, 3.628, 1.8], [0.676, 3.829, 10.758], [4.777, 7.373, 2.848], [2.14, 9.929, 6.979], [7.393, 4.277, 9.223], [4.379, 1.513, 5.057], [6.483, 3.262, 6.441], [4.505, 5.921, 10.64], [1.368, 2.009, 5.767], [4.411, 0.484, 0.56], [9.794, 10.743, 0.459], [5.651, 6.963, 6.095], [1.919, 6.551, 8.734], [9.478, 7.557, 6.032], [2.45, 4.99, 5.357], [8.635, 2.827, 1.143], [4.675, 9.063, 9.232], [1.315, 8.305, 4.146], [1.424, 0.699, 2.657], [10.739, 1.163, 8.391]]}}, "run_times": ["melt and quench on the learned potential PET-MAD-S 1.6 (with VASP's single points, to correct its pressure), 6 runs (98 to 99 atoms): 5,753 to 19,646 s each on 4 vCPUs (AMD EPYC).", "r²SCAN+rVV10 relaxation in VASP, 6 runs (98 to 99 atoms): 808 to 2,446 s each on 16 vCPUs (AMD EPYC, Intel Xeon).", "r²SCAN response to a field in VASP, 4 runs (98 to 99 atoms): 2,700 to 4,158 s each on 16 vCPUs (AMD EPYC, Intel Xeon).", "r²SCAN+rVV10 force constants in VASP, 4 runs (98 to 99 atoms): 918 to 1,286 s each on 16 vCPUs (AMD EPYC).", "r²SCAN+rVV10 elastic constants in VASP, 6 runs (98 to 99 atoms): 1,095 to 2,349 s each on 16 vCPUs (AMD EPYC, Intel Xeon).", "HSE06 levels in VASP, 4 runs (98 to 99 atoms): 361 to 589 s each on 16 vCPUs (AMD EPYC).", "r²SCAN optical spectrum in VASP, 4 runs (98 to 99 atoms): 1,024 to 1,320 s each on 16 vCPUs (AMD EPYC)."]}